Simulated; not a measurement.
{"property": "XPS core-level shifts at a defect", "host": "rutile GeO₂", "formula": "GeO2", "space_group": "P4_2/mnm", "defect": "Sb on a site of Ge", "symbol": "Sb_Ge(+1)", "charge": 1, "series": ["Core-level shifts of the host's atoms around a guest on a site of Ge in rutile GeO₂"], "method": "Every value is calculated by DFT, and not measured, in the plane-wave PAW program VASP 6.6.1. The cell has 144 sites, on a lattice from r²SCAN in our DFT code, with one mean-value k-point, a cutoff of 410 eV, a finer grid for the density than usual and the PAW files Ge_d_GW, O and Sb_d_GW. The start is the lowest state of this charge in an earlier search of many sites, shapes and spins, in r²SCAN and HSE06. Its relaxation is in the meta-GGA r²SCAN, as a closed shell. That state's bonds, charges and core levels are used to choose at most three atoms, within 5.5 Å of the defect. On that structure, r²SCAN, the screened hybrid HSE06 and the GGA PBEsol give each one's binding energy as the difference of two total energies (ΔSCF), without and with a whole core hole. Its electron leaves the cell, the valence electrons relax, and the atoms and the other core electrons are held. The hole has no spin, and there is no spin–orbit coupling. Such an energy holds a constant of the PAW file, so only its shift is given, from a reference in the same supercell. Our own code aligns each cell with the perfect one by its far atoms' core levels, and takes out the potential of a charged defect's images, as Kumagai and Oba's point charges (Phys. Rev. B 89, 195205) in the crystal's calculated static permittivity. Bader charges are from critic2, with the smooth valence density summed in the whole density's basins, so they can differ from all-electron ones. The warm-ups start from neutral atoms' density, which in a charged cell draws a harmless warning from VASP's mixer (BRMIX).", "definitions": "A positive shift is to a higher binding energy. It's that between two peaks of one sample, with one Fermi level, in the limit of few defects. A defect that moves the Fermi level also moves all the peaks together, which isn't counted. A charged defect's own potential is counted, with no screening by free carriers or by a nearby defect of the other sign. The initial-state part is from the Kohn–Sham core level in the ground state, and the screening part is the rest, which is negative where the electrons screen the hole better than at the reference. The final state is the one that an SCF with a closed shell reached, and there are no satellites, widths or intensities. Few atoms lie beside a dilute defect, so a shift doesn't show that its peak could be seen. A small v is a vacancy.", "lab_check": "This method missed its lab check, whose mark was a mean miss of 25%. On 36 shifts of a host's atom with one or two known bonds changed, r²SCAN's mean miss was 0.63 eV, or 56% of the measured shifts' mean size (59% in HSE06 and 52% in PBEsol). Of the 34 that were measured at 0.3 eV or more, it gave 33 the right sign and 1 almost no shift, but it gave the smaller shift of Si–H in silicon the wrong sign. All are lines of O, C, Si, Ge or As, so no metal's line was checked, and none was measured at a lone defect in a bulk crystal. They are of the same bond at a surface, at an interface or in a film, where its strain, screening and charge differ. Our shift was too large in 13 of the 14 where our defect was charged (mostly O–H), and too small in 15 of the 22 where it was neutral. On 6 shifts between two forms of a guest, mostly in heavily doped or implanted samples, r²SCAN's mean miss was 2.55 eV (89%), with every sign right. Most of that miss is from two shifts in SiO₂ between forms of opposite charge, which it made about 2.5 times too large.", "known_error": "In our tests in r²SCAN, a cell about twice as large moved 35 shifts at 16 charged defects by a mean 0.02 eV (1.5% of their mean size) and at most 0.08, and 12 shifts at 6 neutral ones by a mean 0.04 eV (6%) and at most 0.15, at a deep defect in silicon. A cutoff of 600 eV with harder PAW files for the light elements moved 20 shifts by a mean 0.01 eV (0.7%). Like atoms' core levels in the perfect cells differ by up to 0.04 eV, and mostly by under 0.01, so a shift of under 0.1 eV means little. Searching 61 defects again, with three times the random moves, found a lower state at 7 of their 183 stable charges (4%).", "notes": ["Sb's own line isn't given, as this defect is the reference for Sb's other forms in this crystal."], "lines": [{"line": "O 1s", "atom": "O6", "which": "the O whose bonds the defect changes most, or one of several such, which is on or near a site of its own, 2.0 Å from the nearest part of the defect", "neighbours_in_r²SCAN": "2 Ge at 1.89 Å and 1 Sb at 1.96 Å", "Bader_charge_in_r²SCAN_e": -1.29, "against": "the line of O in the perfect crystal", "shift_eV": {"r²SCAN": 0.75, "HSE06": 0.76, "PBEsol": 0.71}, "agreement_between_methods": "The three methods agree on the sign. They span 0.05 eV, or 7% of their mean size.", "parts_in_r²SCAN_eV": {"initial_state": 0.76, "screening": -0.01}, "alignment_and_images_included_in_r²SCAN_eV": 0.37, "reference_sites_in_r²SCAN": [{"neighbours": "3 Ge at 1.88 to 1.91 Å", "Bader_charge_e": -1.29}]}, {"line": "Ge 2p", "atom": "Ge8", "which": "of the Ge at and around the defect, the one with the largest initial-state shift, which is on or near a site of its own, 2.9 Å from the nearest part of the defect", "neighbours_in_r²SCAN": "6 O at 1.85 to 1.91 Å", "Bader_charge_in_r²SCAN_e": 2.59, "against": "the line of Ge in the perfect crystal", "shift_eV": {"r²SCAN": 0.4, "HSE06": 0.41, "PBEsol": 0.39}, "agreement_between_methods": "The three methods agree on the sign. They span 0.02 eV, or 5% of their mean size.", "parts_in_r²SCAN_eV": {"initial_state": 0.41, "screening": -0.01}, "alignment_and_images_included_in_r²SCAN_eV": 0.36, "reference_sites_in_r²SCAN": [{"neighbours": "6 O at 1.88 to 1.91 Å", "Bader_charge_e": 2.58}]}], "structure_in_r²SCAN": {"shape": "One Sb lies on a 6-fold site of Ge, with 6 O at 1.95 to 1.96 Å.", "largest_force_eV_per_Å": 0.02, "triplet_above_the_closed_shell_at_this_structure_and_k_point_eV": 3.25, "nearest_and_most_shifted_atoms": {"columns": "atom, x, y and z (Å from the defect's middle), Bader charge (e), and initial-state shift (eV; Ge 2p and O 1s) from its own site in the perfect crystal, or for one of the defect's own atoms from its reference", "rows": ["Sb1 0.000 0.000 0.000 +3.13 –", "O2 0.877 -0.877 1.509 -1.28 +0.74", "O3 -0.877 0.877 1.508 -1.28 +0.74", "O4 0.877 -0.877 -1.509 -1.28 +0.74", "O5 -0.877 0.877 -1.508 -1.28 +0.73", "O6 -1.384 -1.384 0.000 -1.29 +0.76", "O7 1.384 1.385 0.000 -1.29 +0.76", "Ge8 0.000 0.000 2.944 +2.59 +0.41", "Ge9 0.000 0.000 -2.944 +2.59 +0.41", "O10 3.040 -1.336 0.000 -1.29 +0.35", "O11 1.337 -3.040 0.000 -1.29 +0.35", "O12 -3.040 1.337 0.000 -1.29 +0.35", "O13 -1.337 3.040 0.000 -1.29 +0.35", "O14 1.349 1.350 2.875 -1.29 +0.27", "O15 -1.350 -1.349 2.875 -1.29 +0.27", "O16 -1.350 -1.349 -2.875 -1.29 +0.27"]}, "primitive_cell_Å": ["0.0000 0.0000 2.8701", "4.4116 0.0000 0.0000", "0.0000 4.4116 0.0000"], "supercell_matrix": [[3, 0, 2], [-3, 2, 0], [-3, 0, 2]], "nearest_image_Å": 12.3}, "run_times": ["r²SCAN relaxation in VASP, with core levels and a triplet's single point (144 atoms): 989 s on 16 vCPUs (Intel Xeon).", "r²SCAN relaxation of the perfect cell in VASP, with core levels (144 atoms): 446 s on 16 vCPUs (AMD EPYC).", "r²SCAN single point in VASP, and its Bader charges in critic2, 2 runs (144 atoms): 471 to 545 s each on 16 vCPUs (AMD EPYC).", "r²SCAN single points without a core hole and with each, in VASP, from a semilocal warm-up, 3 runs (144 atoms): 334 to 1,245 s each on 16 vCPUs (AMD EPYC, Intel Xeon).", "HSE06 single point without a core hole, in VASP, from a semilocal warm-up, 2 runs (144 atoms): 1,291 to 1,654 s each on 16 vCPUs (AMD EPYC, Intel Xeon).", "HSE06 single point with a core hole, in VASP, from a semilocal warm-up, 4 runs (144 atoms): 765 to 2,340 s each on 16 vCPUs (AMD EPYC, Intel Xeon).", "PBEsol single points without a core hole and with each, in VASP, from a semilocal warm-up, 3 runs (144 atoms): 226 to 585 s each on 16 vCPUs (AMD EPYC, Intel Xeon).", "PBEsol single point without a core hole, in VASP, from a semilocal warm-up (144 atoms): 263 s on 16 vCPUs (AMD EPYC)."]}